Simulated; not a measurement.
{"formula": "SrFeO2", "space_group": "P4/mmm", "property": "infrared spectrum", "method": {"name": "r²SCAN+U (U = 2.5 eV on Fe), from the harmonic vibrations at Γ and the Born charges, with those charges from Berry phases, and with the electronic permittivity in HSE06", "program": "dft", "known_error": "In our tests of r²SCAN on 200 measured infrared and Raman lines of 41 crystals, half of the frequencies were within 1.6% and nine in ten within 7%, soft ones worst, but no intensity was compared with a measurement; none of those tests was on a magnet."}, "notes": ["By symmetry, the optical modes are 2A2u + 3Eu, seen in infrared spectra alone; and B2u, seen in neither.", "Only a few kinds of bond are examined in naming a mode's motion, so it may also stretch others.", "The lines are at their harmonic, transverse frequencies. Stability away from Γ wasn't calculated. Intensities are areas, averaged over directions and for a mole of the formula as it's written. A relative one has the largest as 100, and is null where symmetry forbids the line. Brackets give the direction of the field that is absorbed. Only the main shares of the kinetic energy are given.", "The remaining notes are on the crystal's structure and ground state.", "In our tests on oxides, the gap in r²SCAN with a U missed measured ones by 0.5 eV on average, and was about as often too wide as too narrow.", "r²SCAN+U can choose the wrong magnetic order, or give one to a crystal that really has none."], "caution": "Some of these results are doubtful; see the notes after them.", "structure": {"cell": {"a": 4.006, "c": 3.456}, "sites": [["Sr", "1a", 0, 0, 0], ["Fe", "1d", 0.5, 0.5, 0.5], ["O", "2e", 0, 0.5, 0.5]], "relaxed_in": "r²SCAN+U (U = 2.5 eV on Fe)", "starting_structure": "a measured one from the Crystallography Open Database"}, "values": {"infrared_active_lines": 5, "strongest_line_cm-1": 296, "its_intensity_km_per_mol": 1373, "total_intensity_km_per_mol": 2665, "highest_polar_longitudinal_frequency_cm-1": 646, "lines": [{"frequency_cm-1": 103, "symmetry": "B2u", "relative_intensity": null, "raman_active": false, "kinetic_energy": "O 100%"}, {"frequency_cm-1": 156, "symmetry": "A2u (∥ c)", "relative_intensity": 13, "raman_active": false, "kinetic_energy": "Sr 50%, Fe 34%, O 16%"}, {"frequency_cm-1": 183, "symmetry": "Eu (⊥ c)", "relative_intensity": 8, "raman_active": false, "kinetic_energy": "Sr 49%, Fe 39%"}, {"frequency_cm-1": 282, "symmetry": "A2u (∥ c)", "relative_intensity": 18, "raman_active": false, "kinetic_energy": "O 66%, Fe 34%"}, {"frequency_cm-1": 296, "symmetry": "Eu (⊥ c)", "relative_intensity": 100, "raman_active": false, "kinetic_energy": "O 77%, Fe 22%"}, {"frequency_cm-1": 520, "symmetry": "Eu (⊥ c)", "relative_intensity": 55, "raman_active": false, "kinetic_energy": "O 93%", "motion": "stretches Fe–O"}]}, "ground_state": {"method": "r²SCAN+U", "program": "dft", "energy_above_hull_meV_per_atom": 26, "magnetic_order": "antiferromagnetic"}, "notes_on_the_results": {"notes": ["Those differ slightly, which adds to the error of any difference between the runs, and can by itself fail a check.", "The field's k-mesh was a little too coarse. So HSE06's response is corrected by half of the change that PBEsol+U shows from that mesh to a converged one, since HSE06's electronic permittivity changed by about that share in our tests. Uncorrected, the mean electronic permittivity is 4.71. In our tests HSE06's electronic permittivity was 5% below the measured one in MnO, and 7 to 25% below PBEsol+U's in four oxides.", "The Born charges, as means over directions and each element's atoms, are 2.51 for Sr, 2.13 for Fe and −2.32 for O. A line's dipole needn't follow from the mean Born charges, since their principal values run from 0.33 to 3.03 for Fe and from −3.22 to −1.63 for O.", "The remaining notes are on the crystal's structure and ground state.", "The lowest calculated mixture of competing phases rests on the fitted energy of Fe, with which that metal's compounds are usually off by 0.1 eV for each of its atoms, and seldom by over 0.3. Alloys and other metal-rich compounds of Fe are left out in r²SCAN+U, and one of them might lower the mixture."]}, "run_times": {"this_property": ["r²SCAN+U finite-difference Γ-point phonons with their ground state (8 atoms, 5×5×5 k-mesh, spin-polarised): 32 s on 16 vCPUs (Intel Xeon).", "r²SCAN+U single point with Berry-phase polarisation, 7 runs (8 atoms, 6×6×6 k-mesh, spin-polarised): 11 to 35 s each on 4 vCPUs (Intel Xeon), summing to 2.9 min.", "HSE06 single point (8 atoms, 75 k-points, spin-polarised): 31 s on 16 vCPUs (Intel Xeon).", "HSE06 DFPT permittivity and Born charges with their ground state (8 atoms, 75 k-points, spin-polarised): 7.7 min on 16 vCPUs (Intel Xeon).", "PBEsol+U single point, 2 runs (8 atoms, 5×5×5 k-mesh, spin-polarised): 6 to 8 s each on 4 vCPUs (AMD EPYC).", "PBEsol+U search for the lowest filling of the orbitals, 2 runs (8 atoms, 3×3×3 k-mesh, spin-polarised, light settings): 2 to 4 s each on 4 vCPUs.", "PBEsol+U single point, 3 runs (8 atoms, spin-polarised): from 4 s (75 k-points, light settings) to 5 s (7×7×7 k-mesh) on 4 vCPUs (Intel Xeon), summing to 13 s.", "PBEsol+U single point with band energies, 2 runs (8 atoms, 7×7×7 k-mesh, spin-polarised): 8 s (bands at 15 k-points) and 13 s (bands at 107 k-points) on 4 vCPUs (Intel Xeon).", "PBEsol+U DFPT permittivity and Born charges with their ground state (8 atoms, 75 k-points, spin-polarised): 48 s on 4 vCPUs (Intel Xeon).", "PBEsol+U DFPT permittivity and Born charges with their ground state (8 atoms, 192 k-points, 9×9×9 k-mesh for the density and further k-points of its own for the field's response, spin-polarised): 46 s on 16 vCPUs (Intel Xeon).", "Together these used 2.8 vCPU-hours."]}}